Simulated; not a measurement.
{"formula": "CuPtAsO6", "space_group": "P-31c", "property": "magnetic ground state among collinear orders", "method": {"name": "r²SCAN", "program": "dft", "known_error": "On oxides and halides that come out as metals without a U in our tests, it told rightly whether a magnet has a net moment or is an antiferromagnet in 25 of 44, and gave moments to 32 of 38 that have no magnetic order. Its competing phases and elements may have used one too. Put on one zero, their energies agreed within 0.13 meV per atom in nine of ten, but about one magnetic run in fifty ended in another state."}, "notes": ["The moments are spins alone, and a site's is that within a sphere whose radius is about 0.4 of its atom's shortest bond.", "The values with spin–orbit coupling rest on a further run, with no atom moved and the spins started along c. All the others leave it out.", "r²SCAN binds monovalent Cu in oxides too weakly against divalent Cu and the metal, by about 0.1 eV for each Cu atom in our test against measurement. So it makes Cu₂O unstable against CuO and Cu, though the real one is stable.", "Without a U, r²SCAN can turn an insulating oxide or halide with moments into a metal.", "r²SCAN can give a metal moments that are too large, or that the real one lacks, and can choose the wrong order."], "caution": "Some of these results are doubtful; see the notes after them.", "values": {"magnetic_order": "ferromagnetic", "kind_of_order_is_decided_in_this_method": true, "net_moment_μB_per_formula_unit": 2.0, "magnetisation_T": 0.26, "site_moments_μB": {"Cu": 0.86, "Pt": 0.18, "O": 0.14}, "spin_polarisation_at_fermi_level_percent": -95, "whole_band_gap_of_the_insulating_spin_eV": 2.85, "with_spin_orbit": {"sizes_of_spin_moments_μB": {"Cu": 0.85, "Pt": 0.17}, "net_spin_moment_μB_per_formula_unit": 1.94}, "without_it_on_the_same_k_points": {"sizes_of_spin_moments_μB": {"Cu": 0.86, "Pt": 0.18}, "net_spin_moment_μB_per_formula_unit": 2.0}, "list_of_orders": [{"order": "parallel spins", "energy_meV_per_magnetic_atom": 0}, {"order": "spins opposed in all of the Cu–Cu pairs at 4.29 Å and none at 4.96 Å", "energy_meV_per_magnetic_atom": 17.0}, {"order": "spins opposed in all of the Cu–Cu pairs at 4.29 Å and 2/3 at 4.96 Å", "energy_meV_per_magnetic_atom": 28}, {"order": "spins opposed in none of the Cu–Cu pairs at 4.29 Å and 2/3 at 4.96 Å", "energy_meV_per_magnetic_atom": 29}]}, "structure": {"cell": {"a": 4.958, "c": 8.57}, "sites": [["Cu", "2b", 0, 0, 0], ["Pt", "2c", "1/3", "2/3", 0.25], ["As", "2d", "2/3", "1/3", 0.25], ["O", "12i", 0.0204, 0.3615, 0.6304]], "relaxed_in": "r²SCAN", "starting_structure": "a calculated one from the Alexandria database"}, "ground_state": {"method": "r²SCAN", "program": "dft", "energy_above_hull_meV_per_atom": 68}, "notes_on_the_results": {"notes": ["By their coarse meshes of k-points, the list's energies can be several meV off.", "The polarisation is averaged over about 0.1 eV, and is negative since it favours the minority spin.", "This is the lowest state found from 12 collinear starts. The list's distances and energies, per Cu, are from rougher runs with fewer k-points, on the structure relaxed from parallel spins. With the two compared states relaxed and with the full k-points, the best other state lies 14.1 meV per Cu higher. The list leaves out the state without moments, which lies at +294.", "It is a half-metal, with its gap in the majority spin. The polarisation's average reaches an edge of that gap, so the polarisation isn't a half-metal's 100% in the other spin, and the crystal may only be near one."]}}